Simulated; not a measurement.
{"formula": "InVSbF6", "space_group": "P3", "property": "band gap", "method": {"name": "HSE06, without phonons or spin–orbit coupling, but for the values that name the coupling", "program": "dft", "known_error": "In our tests on 44 magnetic insulators of 3d metals, HSE06 missed the measured gap, mostly an edge of absorption, by 0.7 eV on average, and was usually too wide."}, "notes": ["The least direct gap is taken within one spin.", "HSE06's band edges were sought on its k-mesh, at points where the ground state's bands lie at or near their edges, and where its own levels pointed to a narrower gap. So a place that symmetry doesn't fix is usually taken from those bands, and is only rough.", "Excitations within a partly filled d shell can absorb light far below this gap.", "That is with the moments along c, and is only an estimate, since a magnet's band edges may be other states in the two methods.", "Coordinates of k are in the reciprocal axes of the conventional cell.", "The remaining notes are on the crystal's structure and ground state.", "r²SCAN+U+rVV10 can choose the wrong magnetic order, or give one to a crystal that really has none."], "caution": "The crystal's structure or ground state is in some doubt; see the notes after the results.", "values": {"band_gap_eV": 2.69, "gap_type": "indirect", "valence_top_at": "A", "conduction_bottom_at": "near k = (0.33, 0.33, 0.02)", "least_direct_gap_eV": 2.85, "least_direct_gap_at": "near k = (0.33, 0.33, 0.02)", "band_gap_with_spin_orbit_eV": 2.57, "sizes_of_the_largest_moments_within_atomic_spheres_μB": {"V": 2.23}}, "structure": {"cell": {"a": 5.854, "c": 4.896}, "sites": [["In", "1a", 0, 0, 0], ["V", "1b", "1/3", "2/3", 0.5442], ["Sb", "1c", "2/3", "1/3", 0.4582], ["F", "3d", 0.0687, 0.7336, 0.3378], ["F", "3d", 0.4564, 0.0412, 0.7321]], "relaxed_in": "r²SCAN+U+rVV10 (U = 1 eV on V)", "starting_structure": "a calculated one from the Alexandria database"}, "ground_state": {"method": "r²SCAN+U+rVV10", "program": "dft", "energy_above_hull_meV_per_atom": 248, "band_gap_eV": 1.85, "band_gap_with_spin_orbit_eV": 1.73, "magnetic_order": "ferromagnetic", "kind_of_order_is_decided_in_this_method": false}, "notes_on_the_results": {"notes": ["Both edges belong to the majority spin.", "The gap with spin–orbit coupling is HSE06's, less the 0.12 eV that the coupling takes from the gap in r²SCAN+U+rVV10 on this structure.", "The remaining notes are on the crystal's structure and ground state.", "The magnetic order is undecided, since the lowest states are too close to rank with confidence.", "The gap depends on the order: in r²SCAN+U+rVV10 and on the same k-points, another state, with opposed spins and no net moment, has a gap that is 0.11 eV wider."]}, "run_times": {"this_property": ["HSE06 single point with band energies (9 atoms, 48 k-points, bands at 2 k-points, spin-polarised): 35 s on 16 vCPUs (AMD EPYC)."]}}